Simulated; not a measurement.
{"material": "amorphous La₅₆Al₄₄ oxide", "family": "amorphous high-κ oxides", "design": {"base": "La", "second": "Al", "second_percent": 44, "third": null, "third_percent": 0, "fourth": null, "fourth_percent": 0, "nitrogen": 0}, "nominal_atomic_percent": {"Al": 17.6, "La": 22.4, "O": 60.0}, "method": "One cell of this glass, which learned potentials quenched from the melt and DFT then relaxed. One cell's values scatter about the glass's. Springs kept the hot anions from pairing. So fast a quench leaves more disorder than a real glass has, and the composition may really crystallise or unmix. VASP then calculated the cells in r²SCAN+rVV10 at one k-point, without spin. A cell counts as relaxed if no force is over 0.15 eV/Å. A learned potential proposes how the ions follow a strain or a field, and directions in which it slides are pinned. That can leave one cell's modulus a fifth too high. The moduli are Voigt's averages, an upper bound. Neighbours are counted within 1.32 times the cation's usual distance to its three nearest anions, and their means are over the cations. The mean bond length averages each kind of bond's median. The formation energy is from the elements' crystals and molecules, whose runs had their own cutoff and k-meshes, with no correction. The electrons' responses are plain r²SCAN's. The spectrum is of independent electrons on a finer mesh, with the empty bands raised by HSE06's shift. Tauc's line is fitted where α is 30,000 to 200,000 per cm, and no gap is given where it ends well below the cells' lowest transitions. The index is at 633 nm, from ε∞ in a finite field, with that spectrum's dispersion.", "check_against_measurements": {"summary": "Against measurements on dense films and bulk glasses of oxides and oxynitrides, this method's mean error, and its root-mean-square error in a change, were: density 1% low and 5% (45 cases); Young's modulus 18% low and 21% (29 cases); index 1% high and 3% (34 cases); dielectric constant κ 3% low and 37% (76 cases); Tauc gap 13% low and 23% (31 cases, and 1 with no value). Over amorphous materials of all sorts, they were 1% high and 2% for 50 bond lengths, and 1% high and 13% for 53 coordination numbers. No formation energy or thermal conductivity was compared.", "properties": {"density": {"bar": "met", "least_change_taken_as_resolved": "12%"}, "Young's modulus": {"bar": "missed, with an error in a change of 21% (23% among films), against a bar of 11% and 64% for predicting no change", "least_change_taken_as_resolved": "26%"}, "refractive index": {"bar": "missed, with an error in a change of 4.1% among films, against a bar of 3.5% and 19% for predicting no change", "least_change_taken_as_resolved": "7%"}, "dielectric constant κ": {"bar": "missed, with an error in a change of 37% (45% among films), against a bar of 15% and 90% for predicting no change", "least_change_taken_as_resolved": "57%"}, "Tauc gap": {"bar": "missed, with an error in a change of 23%, against a bar of 9% and 39% for predicting no change", "least_change_taken_as_resolved": "26%"}, "mean bond length": {"bar": "missed, with an error in a change of 2.7% among films, against a bar of 2% and 22% for predicting no change", "least_change_taken_as_resolved": "4%"}, "mean coordination number": {"bar": "missed, with an error in a change of 13% (15% among films), against a bar of 10% and 69% for predicting no change", "least_change_taken_as_resolved": "17%"}}}, "known_limit": "In the comparison with measurements, five of nine films with much La or Zr had a calculated κ of 1.6 to 1.8 times the measured one, though two of LaLuO₃ had a third too little. So a rise in κ that comes from adding either may not be real.", "atoms_in_the_cell": {"Al": 17, "La": 23, "O": 60}, "density_g_per_cm3": 5.083, "youngs_modulus_gpa": 72.518, "mean_coordination": 5.5, "mean_bond_length_angstrom": 2.248, "formation_energy_ev_per_atom": -3.51, "static_dielectric_constant": 19.043, "refractive_index": 1.907, "tauc_gap_ev": 5.518, "bulk_modulus_gpa": 82.554, "shear_modulus_gpa": 26.787, "electronic_dielectric_constant": 3.546, "hse06_gap_between_levels_at_gamma_ev": 4.936, "failures": [], "structure_from_the_learned_potential": {"cubic_cell_side_angstrom": 11.478, "positions_angstrom": {"Al": [[9.111, 5.752, 1.481], [9.142, 5.346, 8.875], [5.996, 9.74, 4.718], [10.807, 8.904, 4.487], [3.219, 7.594, 0.538], [7.161, 5.655, 3.897], [7.591, 10.917, 0.411], [0.966, 9.127, 10.408], [0.376, 10.483, 7.511], [8.31, 10.018, 3.041], [5.338, 8.01, 2.966], [6.257, 3.791, 9.272], [2.228, 1.145, 7.144], [4.144, 5.562, 4.205], [6.472, 9.666, 9.433], [0.352, 7.037, 2.112], [1.688, 5.383, 4.219]], "La": [[3.415, 9.529, 8.514], [8.723, 8.425, 6.943], [10.182, 0.77, 5.078], [6.579, 1.641, 3.268], [7.068, 3.576, 6.268], [0.021, 3.367, 7.406], [0.445, 10.962, 2.005], [2.435, 9.235, 4.72], [0.225, 3.207, 2.127], [0.997, 6.935, 7.332], [6.134, 6.562, 10.547], [3.581, 3.962, 7.565], [9.332, 8.327, 11.027], [3.147, 1.576, 4.188], [9.154, 2.788, 11.057], [10.014, 5.413, 4.984], [4.003, 3.876, 0.929], [5.662, 0.529, 6.875], [1.146, 1.384, 10.408], [8.985, 0.424, 8.514], [5.497, 7.096, 6.876], [0.83, 5.556, 10.687], [4.179, 10.985, 1.277]], "O": [[10.562, 2.022, 9.256], [5.442, 11.339, 4.442], [8.816, 10.011, 1.37], [3.008, 4.343, 3.473], [5.606, 2.648, 8.131], [0.635, 1.507, 3.482], [8.411, 6.937, 9.011], [4.744, 5.132, 5.761], [6.633, 9.444, 6.3], [8.104, 9.741, 8.801], [7.987, 3.951, 8.922], [9.571, 4.053, 1.493], [1.583, 4.896, 8.57], [5.896, 3.892, 10.973], [0.521, 0.717, 7.065], [10.803, 7.632, 5.707], [8.613, 6.172, 3.101], [10.097, 5.352, 7.393], [0.165, 10.443, 4.605], [0.932, 5.082, 5.74], [2.264, 2.589, 6.135], [5.319, 10.886, 8.949], [10.244, 4.809, 10.143], [10.155, 10.294, 7.167], [7.158, 3.913, 3.938], [3.288, 11.363, 6.545], [6.722, 9.136, 3.176], [5.551, 6.239, 3.243], [4.3, 8.439, 1.652], [7.525, 6.121, 5.592], [11.341, 9.507, 0.189], [6.839, 9.476, 11.132], [0.299, 7.686, 9.591], [2.795, 6.738, 4.327], [7.972, 1.319, 6.614], [8.261, 0.582, 10.73], [1.447, 9.27, 6.889], [1.817, 3.536, 0.275], [5.569, 5.284, 8.539], [5.289, 2.314, 5.349], [4.32, 1.907, 2.193], [1.745, 6.904, 1.116], [2.726, 10.844, 3.111], [11.003, 1.593, 0.699], [10.535, 6.709, 0.991], [2.704, 8.766, 10.761], [4.734, 8.51, 4.571], [1.016, 10.47, 9.209], [3.327, 7.489, 7.373], [0.346, 8.429, 3.121], [7.965, 6.506, 0.403], [8.457, 0.238, 3.568], [10.121, 3.118, 5.504], [2.14, 0.066, 0.465], [9.121, 9.206, 4.353], [4.043, 6.137, 0.021], [6.407, 0.231, 1.398], [5.535, 8.237, 8.986], [2.61, 1.918, 8.658], [0.321, 5.564, 3.143]]}}, "structure_relaxed_by_dft": {"cubic_cell_side_angstrom": 11.466, "positions_angstrom": {"Al": [[9.09, 5.754, 1.481], [9.164, 5.361, 8.876], [6.02, 9.695, 4.731], [10.784, 8.919, 4.48], [3.218, 7.595, 0.539], [7.144, 5.637, 3.913], [7.564, 10.911, 0.406], [0.979, 9.124, 10.392], [0.375, 10.464, 7.51], [8.303, 10.022, 3.018], [5.353, 7.997, 2.952], [6.29, 3.772, 9.274], [2.209, 1.136, 7.136], [4.119, 5.58, 4.193], [6.454, 9.64, 9.437], [0.333, 7.06, 2.092], [1.666, 5.381, 4.181]], "La": [[3.407, 9.5, 8.5], [8.733, 8.386, 6.973], [10.155, 0.776, 5.075], [6.564, 1.63, 3.31], [7.151, 3.529, 6.29], [0.015, 3.381, 7.414], [0.42, 10.976, 1.992], [2.44, 9.239, 4.721], [0.214, 3.22, 2.081], [1.026, 6.908, 7.281], [6.12, 6.542, 10.539], [3.642, 3.908, 7.525], [9.306, 8.333, 11.011], [3.124, 1.581, 4.202], [9.136, 2.783, 11.036], [9.997, 5.419, 4.982], [4.024, 3.87, 0.938], [5.632, 0.507, 6.87], [1.15, 1.369, 10.374], [8.968, 0.4, 8.506], [5.504, 7.065, 6.872], [0.877, 5.568, 10.652], [4.181, 10.967, 1.287]], "O": [[10.54, 2.003, 9.24], [5.474, 11.302, 4.464], [8.807, 10.009, 1.346], [2.992, 4.348, 3.454], [5.679, 2.605, 8.142], [0.575, 1.549, 3.485], [8.381, 6.928, 9.021], [4.72, 5.136, 5.744], [6.642, 9.388, 6.321], [8.108, 9.709, 8.849], [8.017, 3.957, 8.899], [9.532, 4.049, 1.482], [1.637, 4.871, 8.54], [5.937, 3.885, 10.975], [0.5, 0.718, 7.082], [10.792, 7.633, 5.681], [8.586, 6.165, 3.103], [10.123, 5.425, 7.399], [0.16, 10.455, 4.618], [0.897, 5.054, 5.693], [2.215, 2.594, 6.146], [5.299, 10.857, 8.947], [10.274, 4.802, 10.129], [10.144, 10.251, 7.2], [7.143, 3.894, 3.955], [3.254, 11.354, 6.485], [6.724, 9.132, 3.159], [5.544, 6.224, 3.237], [4.292, 8.434, 1.66], [7.536, 6.099, 5.608], [11.317, 9.515, 0.163], [6.786, 9.469, 11.145], [0.344, 7.687, 9.539], [2.756, 6.745, 4.313], [7.934, 1.251, 6.571], [8.225, 0.583, 10.704], [1.437, 9.256, 6.872], [1.833, 3.537, 0.257], [5.58, 5.244, 8.528], [5.227, 2.314, 5.398], [4.335, 1.919, 2.219], [1.725, 6.932, 1.096], [2.72, 10.849, 3.119], [10.986, 1.59, 0.675], [10.503, 6.719, 0.978], [2.717, 8.774, 10.755], [4.753, 8.473, 4.569], [1.044, 10.469, 9.196], [3.335, 7.504, 7.323], [0.323, 8.462, 3.096], [7.943, 6.5, 0.404], [8.497, 0.266, 3.505], [9.971, 3.139, 5.611], [2.134, 0.076, 0.471], [9.101, 9.238, 4.353], [4.018, 6.123, 0.019], [6.402, 0.244, 1.408], [5.528, 8.21, 8.979], [2.659, 1.872, 8.648], [0.294, 5.578, 3.111]]}}, "run_times": ["melt and quench on the learned potential PET-MAD-S 1.6 (with VASP's single points, to correct its pressure), 6 runs (100 atoms): 6,415 to 9,194 s each on 4 vCPUs (AMD EPYC, Intel Xeon).", "r²SCAN+rVV10 relaxation in VASP, 6 runs (100 atoms): 487 to 689 s each on 16 vCPUs (AMD EPYC).", "r²SCAN response to a field in VASP, 4 runs (100 atoms): 2,540 to 3,140 s each on 16 vCPUs (AMD EPYC, Intel Xeon).", "r²SCAN+rVV10 force constants in VASP, 4 runs (100 atoms): 886 to 1,556 s each on 16 vCPUs (AMD EPYC).", "r²SCAN+rVV10 elastic constants in VASP, 6 runs (100 atoms): 1,343 to 2,315 s each on 16 vCPUs (AMD EPYC).", "HSE06 levels in VASP, 4 runs (100 atoms): 283 to 625 s each on 16 vCPUs (AMD EPYC, Intel Xeon).", "r²SCAN optical spectrum in VASP, 4 runs (100 atoms): 888 to 1,522 s each on 16 vCPUs (AMD EPYC)."]}